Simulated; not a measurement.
{"formula": "HoN", "space_group": "Fm-3m", "property": "relaxed structure and formation energy", "method": {"name": "r²SCAN", "program": "our DFT code", "known_error": "On compounds of trivalent lanthanides with 4f in the core in our tests, it missed measured volumes by 1.5% and five formation enthalpies by 0.1 eV per atom on average. Its competing phases and elements may have used one too. Put on one zero, their energies agreed within 0.13 meV per atom in nine of ten, but about one magnetic run in fifty ended in another state."}, "notes": ["A learned potential took the relaxation's first steps, and DFT finished it. No distortion of lower symmetry was looked for, except any that an order of spins or orbitals brings, so the crystal may be unstable against one.", "The hull is built from a list of measured and predicted phases of these elements, in the same method. Most of those were relaxed by a learned potential and then loosely by DFT, which in a few left the potential's cell as it was.", "Ho is calculated as trivalent, with its 4f electrons held in the core, so their moment and levels are left out. Its PAW file is pslibrary's, regenerated with an added f projector that was set by agreement with VASP."], "values": {"formation_energy_eV_per_atom": -2.031, "energy_above_hull_meV_per_atom": 0, "band_gap_eV": null, "gap_is_direct": null, "least_direct_gap_eV": null, "density_g_per_cm3": 10.4, "volume_Å3_per_atom": 14.28, "magnetic_order_without_4f_moments": "none", "dimensions_of_bonding": 3, "is_polar": false, "nearest_neighbours_Å": {"Ho–N": 2.43}, "neighbours": {"Ho": "6 N at 2.43 Å and 12 Ho at 3.43 Å [HoN₆ octahedron]", "N": "6 Ho at 2.43 Å"}, "lowest_mixture_of_other_formulas": [{"formula": "Ho6N5", "space_group": "C2/m", "share_of_atoms": 0.917, "formation_energy_eV_per_atom": -1.839, "structure_is_from": "Alexandria"}, {"formula": "N2", "space_group": "Pa-3", "share_of_atoms": 0.083, "formation_energy_eV_per_atom": -0.016, "structure_is_from": "the Materials Project"}], "energy_above_that_mixture_meV_per_atom": -344}, "measured": ["Measured at an unlisted temperature: a = 4.870 Å (Child et al., Physical Review 131, 922, 1963; COD 1537714). The relaxed volume is 1.1% smaller.", "The measured magnetic order is ferromagnetic, at 1.3 K, by neutron diffraction (Wilkinson et al., Journal of Applied Physics, 1960). The calculation holds the 4f electrons of Ho in the core, and so leaves out their moments.", "The measured Curie temperature is about 18 K, by neutron diffraction (Wilkinson et al., Journal of Applied Physics, 1960). The calculation holds the 4f electrons of Ho in the core, and so leaves out their moments.", "A real order can be non-collinear, or repeat over a longer distance than any of the few arrangements that are calculated.", "Measured: density 10.26 g/cm³ (cubic, theoretical).", "Measured: formation enthalpy -356 kJ/mol (rock salt).", "Measured: volume 14.44 Å³/atom (diffraction)."], "structure": {"cell": {"a": 4.852}, "sites": [["Ho", "4a", 0, 0, 0], ["N", "4b", 0.5, 0.5, 0.5]], "relaxed_in": "r²SCAN", "before_relaxation": {"source": "a measured one from the Crystallography Open Database", "space_group": "Fm-3m", "cell": {"a": 4.87}, "sites": [["Ho", "4a", 0, 0, 0], ["N", "4b", 0.5, 0.5, 0.5]]}}, "notes_on_the_results": {"notes": ["The formation energy is relative to hcp Ho (with weak ferromagnetic 5d moments in r²SCAN; another order or stacking of that metal may lie slightly lower) and N₂ molecules.", "Learned potentials relaxed some other structures of this formula and put them higher, and DFT didn't calculate them. The nearest is in space group P6_3/mmc, and is estimated to lie about 115 meV per atom higher.", "The relaxed crystal is itself among the listed phases, one from the Materials Project, and the Materials Project or the COD lists a sample in its space group.", "Formation energies here have false steps from one lanthanide to the next. The energy above the hull mostly cancels these steps. These calculations overstate the lanthanides' contraction. In our r²SCAN tests against measured cells, insulators' volumes were typically 2% too large with Pr or Nd and 1 to 2% too small with Dy to Tm, against 0.5% too large with Y, La or Lu.", "No moments survive from a start with parallel spins."]}, "run_times": {"relaxation_and_ground_state": ["Our DFT code, r²SCAN single point, 3 runs (2 atoms): from 5 s (7×7×7 k-mesh, spin-polarised) to 5 s (11×11×11 k-mesh) on 4 vCPUs (AMD EPYC), summing to 15 s.", "Our DFT code, r²SCAN relaxation (2 atoms, 9×9×9 k-mesh, 5 steps): 6 s on 4 vCPUs (AMD EPYC).", "Our DFT code, r²SCAN single point with band energies, 2 runs (2 atoms, 9×9×9 k-mesh): 4 s (bands at 5 k-points) and 8 s (bands at 146 k-points) on 4 vCPUs.", "Together these used 2.2 vCPU-minutes."]}}